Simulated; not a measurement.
{"formula": "Ca3YPt8", "space_group": "R3m", "property": "plasma frequency and Fermi velocity", "method": {"name": "r²SCAN", "program": "The DFT code and BoltzTraP2 26.3.1", "known_error": "In our tests on 28 metals, its plasma frequencies missed the measured ones by 13% in the median and were mostly too high, most of all in the magnets Fe and FeSn, at 1.7 and 2.6 times the measured."}, "notes": ["BoltzTraP2 interpolated the bands from 663 irreducible k-points. The sums over the Fermi surface are at 300 K, without spin–orbit coupling. The plasma frequency is Drude's, unscreened. All electrons are taken to have one mean free path λ, which isn't calculated. Correlations that make electrons heavier are left out."], "structure": {"cell": {"a": 5.41, "c": 26.5}, "sites": [["Ca", "3a", 0, 0, 0], ["Ca", "3a", 0, 0, 0.1239], ["Ca", "3a", 0, 0, 0.4957], ["Y", "3a", 0, 0, 0.6217], ["Pt", "3a", 0, 0, 0.3105], ["Pt", "3a", 0, 0, 0.8104], ["Pt", "9b", 0.1657, 0.8343, 0.8946], ["Pt", "9b", 0.1674, 0.8326, 0.3928]], "relaxed_in": "r²SCAN", "starting_structure": "a calculated one from the Alexandria database"}, "values": {"plasma_frequency_eV": 4.52, "rms_fermi_velocity_1e5_m_per_s": 3.97, "resistivity_times_mean_free_path_1e-16_ohm_m2": 10.6, "lowest_plasma_frequency_eV": 4.48, "highest_plasma_frequency_eV": 4.6, "resistivity_times_mean_free_path_along_best_axis_1e-16_ohm_m2": 10.2, "resistivity_times_mean_free_path_along_worst_axis_1e-16_ohm_m2": 10.9}, "ground_state": {"method": "r²SCAN", "program": "dft", "energy_above_hull_meV_per_atom": 14, "magnetic_order": "none"}, "notes_on_the_results": {"notes": ["The plasma frequency is 4.48 eV in the ab plane and 4.60 along c, with a root mean square of 4.52. On their own k-mesh, these sums have 0.93 states per eV and atom at the Fermi level.", "The resistivity times λ is 10.9 × 10⁻¹⁶ Ω m² in the ab plane and 10.2 along c, with a harmonic mean of 10.6."]}, "run_times": {"this_property": ["r²SCAN single point with band energies (12 atoms, 242 k-points, bands at 48 k-points): 63 s on 4 vCPUs (Intel Xeon).", "r²SCAN single point with band energies, 6 runs (12 atoms, 242 k-points): from 11 s (bands at 98 k-points) to 1.7 min (bands at 663 k-points) on 16 vCPUs, summing to 4.8 min.", "BoltzTraP2, band interpolation and Boltzmann transport, 4 runs (12 atoms, 8 bands): from 3 s (48 irreducible k-points) to 7 s (663 irreducible k-points) on 4 vCPUs (Intel Xeon), summing to 18 s.", "Together these used 83 vCPU-minutes."]}}